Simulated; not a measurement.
{"formula": "Li8PoO6", "space_group": "R-3", "property": "refractive index and optical absorption", "method": {"name": "r²SCAN by independent particles, moved to HSE06's gap, without excitons, local fields, phonons or spin–orbit coupling", "program": "dft", "known_error": "In our tests on 54 crystals with direct gaps over 1.2 eV, it missed the refractive index measured below the gap by 3% on average, while Abbe numbers were about a quarter too high, and absorption near the edge was often only half the measured."}, "notes": ["If p, d or f levels of Po form a band edge, spin–orbit coupling mixes them, which can brighten a weak or forbidden transition, though not one that parity forbids.", "The onsets share the error of HSE06's gap. We have no test against measurement on compounds of Po or At, and in our tests on 56 of Tl, Pb or Bi, HSE06 without spin–orbit coupling missed the measured gap by 0.5 eV on average, and was usually too wide.", "Coordinates of k are in the reciprocal axes of the conventional cell.", "The remaining notes are on the crystal's structure and ground state.", "Nearly all the compounds of Po from which the hull is built are copies of like elements' compounds, so a missing competing phase is likelier than usual.", "Without spin–orbit coupling, the gap in r²SCAN of a compound of Pb, Bi or Po can be far wider than the real one, as it is in PbTe and Bi₂Te₃.", "With spin–orbit coupling a gap in r²SCAN is usually too narrow, so it needn't be nearer the real one than the gap without."], "caution": "Some of these results are doubtful; see the notes after them.", "values": {"refractive_index_at_long_wavelengths": 1.94, "electronic_permittivity": 3.75, "refractive_index_at_589_nm": 1.99, "refractive_index_at_589_nm_by_polarisation": {"across c": 1.98, "along c": 2.02}, "birefringence_at_long_wavelengths": 0.047, "birefringence_at_589_nm": 0.046, "abbe_number": 23, "onset_of_direct_absorption_at_1_per_μm_eV": 4.46, "onset_above_band_gap_eV": 0.15, "onset_of_direct_absorption_at_10_per_μm_eV": 4.57, "direct_absorption_at_589_nm_per_μm": 0, "efficiency_of_an_ideal_solar_cell_0.5_μm_thick_by_direct_absorption_percent": 0.0}, "structure": {"cell": {"a": 5.584, "c": 16.013}, "sites": [["Li", "6c", 0, 0, 0.3563], ["Li", "18f", 0.018, 0.311, 0.2103], ["Po", "3a", 0, 0, 0], ["O", "18f", 0.0042, 0.3546, 0.7528]], "relaxed_in": "r²SCAN", "starting_structure": "a guess, made by putting other elements into another crystal's structure, with its cell estimated from like compounds, by learned potentials and a fit to DFT's volumes"}, "ground_state": {"method": "r²SCAN", "program": "dft", "energy_above_hull_meV_per_atom": 17, "magnetic_order": "none"}, "notes_on_the_results": {"notes": ["Every transition is moved up by 0.68 eV, which makes the least direct gap 4.46 eV, as in HSE06. The band gap in HSE06 is 4.31 eV, and without phonons nothing is absorbed between the two.", "The transition across r²SCAN's least direct gap, at the zone-boundary point k = (0.5, 0, 0.5), is weak: its Kane energy 2|p|²/m is 0.65 eV, as a mean over polarisations (0.89 across c and 0.17 along c). The first transition at that point whose mean Kane energy is 1 eV or more lies 0.64 eV higher.", "The polarisations' onsets lie close together: their spread, from where one reaches 1 per μm to where all do, is 0.03 eV.", "Up to 11 eV, the mean ε₂, smoothed by 0.1 eV, has peaks of 3.8 at 5.1 eV, 3.6 at 6.1 eV, 6.5 at 6.8 eV and 2.4 at 9.5 eV.", "Spin–orbit coupling, which is left out, narrows the least direct gap by 0.75 eV, and may move the onsets by as much."]}, "run_times": {"this_property": ["HSE06 single point with band energies (15 atoms, 50 k-points, bands at 2 k-points): 15 s on 16 vCPUs (Intel Xeon).", "r²SCAN single point with independent-particle optics, 2 runs (15 atoms, 5×5×5 k-mesh): 10 s (1 k-point for the optics, 24 empty bands) and 11 min (37 empty bands, k·p interpolation between the k-points) on 4 vCPUs (Intel Xeon).", "Together these used 50 vCPU-minutes."]}}